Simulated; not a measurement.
{"formula": "BaGd2O4", "space_group": "Fd-3m", "property": "surface energy and band edges", "of": {"face": "(3 1 1)", "terminations": ["half a plane of O, with O at 0.12 Å beneath it as cut", "half a plane of O, with Gd at 0.58 Å beneath it as cut"]}, "method": {"name": "r²SCAN on a slab", "program": "dft"}, "notes": ["The cut leaves half of one plane on each side, and a face that ends in a whole plane can have very different values.", "The cut breaks 9.5 Gd–O (2.34 Å) and 3.6 Ba–O (2.53 Å) bonds per nm², for the two new faces together.", "The slab's two sides differ, so its energy and stress are their means, and any pair of numbers is in the order of the terminations.", "The slab is bare and stoichiometric. A learned potential (PET-OMat, with Tb for Gd) chose its cut.", "The remaining notes are on the crystal's structure and ground state.", "The gap in r²SCAN is typically 20 to 30% too narrow, by our tests.", "r²SCAN can choose the wrong magnetic order, or give one to a crystal that really has none."], "caution": "Some of these results are doubtful; see the notes after them.", "values": {"mean_surface_energy_J_per_m2": null, "ionisation_energy_eV": null, "electron_affinity_eV": null}, "structure": {"origin_choice": 2, "cell": {"a": 10.088}, "sites": [["Ba", "8a", 0.125, 0.125, 0.125], ["Gd", "16d", 0.5, 0.5, 0.5], ["O", "32e", 0.2698, 0.2698, 0.2698]], "relaxed_in": "r²SCAN", "starting_structure": "a calculated one from the Open Quantum Materials Database", "slab": {"atoms": 84, "thickness_A": 18.2, "surface_cell": {"a": 7.13, "b": 12.36, "gamma": 106.8}}}, "ground_state": {"method": "r²SCAN", "program": "dft", "energy_above_hull_meV_per_atom": 28, "magnetic_order": "antiferromagnetic"}, "notes_on_the_results": {"notes": ["As cut, the slab has an electric field inside, from a polar cut or from charge that passes between its sides, and it wasn't relaxed. Another termination of this face needn't have one. Such a field tilts a slab's levels, and makes its energy depend on its thickness. So its figures are unreliable, and none is given as a value.", "The remaining notes are on the crystal's structure and ground state.", "The crystal lies 28 meV per atom above another structure of this formula, one from the Materials Project in space group Pnma."], "on_the_method": {"known_error": "None applies, since it gives no value."}}, "run_times": {"this_property": ["The learned potential PET-OMat, first guess at the structure, which DFT may not use (14 atoms): 9 s on 4 vCPUs (AMD EPYC).", "The learned potential PET-OMat, screening and relaxations of candidate slabs, 4 runs (at most 96 atoms): from 45 s (1 face) to 3.5 min (7 faces) on 16 vCPUs, summing to 9.3 min.", "r²SCAN single point, 23 runs (spin-polarised): from 18 s (28 atoms, 28 k-points) to 18 min (70 atoms, 48 k-points, cell with vacuum) on 16 vCPUs, summing to 66 min.", "r²SCAN single point, 3 runs (14 atoms, spin-polarised): from 25 s (42 k-points) to 39 s (72 k-points) on 4 vCPUs (AMD EPYC), summing to 92 s.", "r²SCAN single point, 2 runs (84 atoms, spin-polarised, cell with vacuum): 11 min (40 k-points) and 13 min (64 k-points) on 32 vCPUs (AMD EPYC).", "r²SCAN relaxation in a fixed cell, 6 runs (spin-polarised, cell with vacuum): from 1.8 min (56 atoms, 6 k-points, 8 steps) to 7.2 min (84 atoms, 6 k-points, 11 steps) on 16 vCPUs (AMD EPYC), summing to 25 min.", "r²SCAN single point with band energies, 3 runs (spin-polarised, cell with vacuum): from 3.9 min (84 atoms, 12 k-points, bands at 14 k-points) to 11 min (112 atoms, 6 k-points, bands at 17 k-points) on 16 vCPUs (AMD EPYC), summing to 25 min.", "r²SCAN single point with band energies (14 atoms, 3×3×3 k-mesh, bands at 1 k-point, spin-polarised): 14 s on 4 vCPUs (AMD EPYC).", "HSE06 single point with band energies (14 atoms, 3×3×3 k-mesh, bands at 2 k-points, spin-polarised): 29 s on 16 vCPUs (AMD EPYC).", "HSE06 single point, 3 runs (spin-polarised, cell with vacuum): from 4.5 min (84 atoms, 2 k-points) to 6.7 min (56 atoms, 6 k-points) on 16 vCPUs (AMD EPYC), summing to 17 min.", "Together these used 51 vCPU-hours.", "These runs were for 7 cuts of its faces together."]}}